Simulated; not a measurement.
{"formula": "NaBaP3O9", "space_group": "P2_12_12_1", "property": "point defect", "of": {"defect": "Na vacancy"}, "method": {"name": "r²SCAN supercell at one k-point, searched from several starting structures in PBEsol, corrected for its size, and set against HSE06's band edges", "program": "VASP 6.6.1, with our DFT code for the band edges and the permittivity, and pydefect 0.10.1 for the correction"}, "notes": ["Charges from +3 to −1 were calculated, in a supercell of 112 atoms whose images lie 11.5 Å apart. There, at one mean-value k-point, away from Γ, VASP relaxed 14 defect structures with PBEsol, and then, with r²SCAN, the best at each charge that the defect held. A relaxation stops, often at its first step in the second functional, once it is predicted to gain under 4 meV more in the first or 8 meV in the second, and that gain is counted. One that runs out of steps may have up to 50 meV left. The size correction (after Kumagai and Oba) uses a static permittivity of 5.9 to 6.4 by axis.", "The remaining notes are on the crystal's structure and ground state.", "The gap in r²SCAN is typically 20 to 30% too narrow, by our tests."], "caution": "Some of these results are doubtful; see the notes after them.", "values": {"stable_charges": null, "transition_levels": null, "formation_energy_with_fermi_level_at_valence_band_top_eV": null, "formation_energy_with_fermi_level_in_mid_gap_eV": null}, "structure": {"cell": {"a": 5.773, "b": 11.09, "c": 12.32}, "sites": [["Na", "4a", 0.102, 0.0245, 0.3647], ["Ba", "4a", 0.0965, 0.3925, 0.4176], ["P", "4a", 0.09, 0.2996, 0.6854], ["P", "4a", 0.1022, 0.6512, 0.6438], ["P", "4a", 0.115, 0.9121, 0.6292], ["O", "4a", 0.0106, 0.0611, 0.9275], ["O", "4a", 0.0218, 0.999, 0.5481], ["O", "4a", 0.0846, 0.1805, 0.7593], ["O", "4a", 0.0816, 0.4028, 0.7766], ["O", "4a", 0.1062, 0.7785, 0.58], ["O", "4a", 0.1224, 0.8038, 0.8846], ["O", "4a", 0.1576, 0.062, 0.1807], ["O", "4a", 0.169, 0.3741, 0.1943], ["O", "4a", 0.1845, 0.6931, 0.1271]], "relaxed_in": "r²SCAN", "starting_structure": "a measured one from the Crystallography Open Database"}, "ground_state": {"method": "r²SCAN", "program": "our DFT code", "energy_above_hull_meV_per_atom": 0, "magnetic_order": "none"}, "notes_on_the_results": {"notes": ["The band edges are HSE06's, by our DFT code, 7.5 eV apart. Aligned by the mean electrostatic potential, HSE06's valence-band top lies 0.85 eV below r²SCAN's, and its conduction-band bottom 0.31 eV above r²SCAN's, whose gap is 6.29 eV with the supercell's settings. Unless it is said below, a deep level stays put while those edges move, so its depth changes by that edge's shift.", "The defect's levels aren't settled, since at a charge of +3 and +1 a run didn't finish or didn't settle.", "The study goes on without counting those runs of the defect, so none of the numbers below is settled. That leaves no calculated state at a charge of +3, though one there may be stable. It may lie far lower, so any formation energy below may be far too high, and any charge beyond those that were calculated is a guess. As the Fermi level rises through the gap, the defect's charge goes from 0 to −1. (0/−1) lies 2.06 eV above the valence-band top and 5.39 eV below the conduction-band bottom: its hole traps itself on a single O (one with 1 Ba and 1 P neighbours). That comes from the closed shell's own orbital, counted from the band edge, which avoids the self-interaction that spreads such a carrier. This level moves with that edge, so HSE06's shift is no part of its depth. A missing state could only deepen the acceptor level.", "At a charge of −1, its 6 nearest O (at first 2.32 to 2.55 Å away) move about 0.15 Å outwards. At a charge of 0 the defect has the trapped hole. 77% of its orbital is on one O, with 16% on another O nearby. The first O's bond to P, of 1.47 Å, lengthens by 0.08 Å, and its bond to Ba, of 2.66 Å, lengthens by 0.41 Å. The O moves 0.30 Å relative to those neighbours.", "Formation energy, not settled: −0.15 eV with the Fermi level in mid-gap (1.51 eV at the valence-band top and −3.88 eV at the conduction-band bottom), under the conditions of growth that favour the defect most, with a chemical potential, counted from the element at 0 K, of −4.05 eV for Na, in equilibrium with O₂ gas at 1000 K and 1 bar and solid Ba₂P₆O₁₇ from the Materials Project. Under the conditions that favour it least, it costs 1.77 eV more. Where the energy is below zero, the defect would form until it had moved the Fermi level.", "At a charge of 0 the defect can capture an electron from the conduction-band bottom, which frees 5.39 eV. Its luminescence isn't settled, since its levels aren't, so these numbers are only for information. The atoms then move, by 3.8 amu^½ Å in mass-weighted distance, and give 1.55 eV to phonons, so the emission peaks at 3.84 eV. Of that relaxation, 0.40 eV is the correction for the cell's size, mostly for the ions' polarisation beyond it. The motion and its forces are only those within the cell. By the forces that set off that motion, the phonons' mean energy is 89 meV, and so the Huang–Rhys factor is 17. That makes the band 0.88 eV wide at half its height in the cold, and 0.90 eV at 300 K. The two states' parabolas cross 2.4 eV up, which is the classical barrier to capture without light. Any error in HSE06's gap passes into these energies.", "At a charge of +3 and +1 at least one starting structure didn't settle, or rearranged the whole cell, and is left out."], "on_the_method": {"known_error": "This sort of defect wasn't checked systematically, but donors' levels deeper than 0.1 eV were 0.4 eV from measured ones on average, and anion vacancies' 0.6 eV; formation energies were 0.5 eV off for Schottky and Frenkel pairs, nearly all in halides, and a like calculation of neutral oxygen vacancies was 0.8 eV off."}}, "run_times": {"this_property": ["Our DFT code, r²SCAN single point (56 atoms, 12 k-points): 51 s on 4 vCPUs (AMD EPYC).", "Our DFT code, HSE06 single point with band energies (56 atoms, 8 k-points, bands at 2 k-points): 4.3 min on 32 vCPUs (AMD EPYC).", "Our DFT code, r²SCAN single point with band energies (56 atoms, 45 k-points, bands at 4 k-points): 24 s on 16 vCPUs (AMD EPYC).", "Our DFT code, r²SCAN DFPT Γ-point phonons, permittivity and Born charges with their ground state (56 atoms, 12 k-points, further k-points of its own for the field's response): 4.7 min on 16 vCPUs (AMD EPYC).", "pydefect, finite-size charge corrections, 20 runs: 2 to 5 s each on 4 vCPUs, summing to 62 s.", "Its runs, timed or not, include those on the perfect crystal, and any on an element, but not those behind its hull of competing phases."]}}